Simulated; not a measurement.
{"property": "capture of carriers at a defect's level", "host": "monoclinic ZrO₂", "formula": "ZrO2", "space_group": "P2_1/c", "defect": "a vacancy of O", "symbol": "v_O", "level": "(0/-1)", "lies_on": "site 1 of O's 2 kinds (4 Zr at a mean 2.21 Å in the crystal)", "series": ["Capture at the levels of v_O in monoclinic ZrO₂", "Capture at the (0/-1) level of v_O in monoclinic ZrO₂, alone and with a neighbouring defect", "Capture at the (0/-1) level of defects on a site of O in monoclinic ZrO₂", "Capture at the (0/-1) level of a vacancy on an anion's site, in several hosts"], "method": "Every value is calculated by DFT, and not measured, in our plane-wave PAW DFT code. Each is under its method's name: the screened hybrid HSE06; DD-r²SCAN, which is r²SCAN with a share of 1/ε∞ = 0.206 of unscreened exact exchange; the middle-range hybrid HISS; or plain r²SCAN, whose gap is too narrow. The cell has 144 sites, on r²SCAN's lattice, with one mean-value k-point and smooth cutoffs centred on 510 eV (HSE06 and HISS) and 540 eV (DD-r²SCAN and r²SCAN). Each charge's start came from a search of many sites, shapes and spins in r²SCAN and HSE06, on an earlier build. HSE06 relaxed those starts. To find two states that a downhill path joins, one charge's structure is then given the other charge and relaxed. Each method relaxed both states at those spins, and followed each along the line through the minima, with closed shells kept unpolarised. Lower electronic states were searched for at both minima's structures, and not at the other points. The points take a looser SCF tolerance than the default, which moved a test's energy by under 0.2 meV. Where the carrier leaves its orbital on the defect, the difference of the two curves is extended as a straight line. Levels have Kumagai and Oba's correction (Phys. Rev. B 89, 195205), and count from that method's own band edges. The ions beyond the cell are added, as a second vibration that a point charge displaces, to the relaxation energies, Huang–Rhys factors, light, barriers and cross-sections. Cross-sections follow Alkauskas, Yan and Van de Walle (Phys. Rev. B 90, 075202), on each method's anharmonic curves. All take HSE06's electron–phonon coupling with the bands within 26 meV of the edge, uncorrected for the cell's charge, and a point charge's Sommerfeld factor at HSE06's harmonic mean mass. That analysis is by our own code. There is no spin–orbit coupling, dispersion term, vibrational entropy or narrowing of the gap by vibrations.", "lab_check": {"result": "This kind missed most of the marks that were set before it was compared with measurements. Only its levels passed. The figures are HSE06's, mostly for Si, Ge and GaN, and no gate oxide or silicon nitride was checked.", "levels": "Passed in HSE06 and DD-r²SCAN, and missed in the other two. 55 of 57 were found, and missed by 0.13 eV on average (10% of the gap), and by up to 0.67. DD-r²SCAN's missed by 0.13, HISS's by 0.18 and r²SCAN's by 0.28. Differences within a host missed by 0.14 eV, which is 90% of their mean size, though those over 0.2 eV had the right sign in 93% of pairs. The only three in oxides (Ga₂O₃ and ZnO) were all about 0.4 eV too shallow (34 to 71% of their depth). HSE06's gaps of GaN and AlN are 8% too narrow, and the other hybrids' 5 to 16% too wide. Oxides' gaps may be further off.", "relaxation_energies": "Missed. 20 were too large by 0.17 eV on average (53% of the measured mean), as an offset and not a factor, and the other hybrids' were larger still. In GaN about 0.07 eV of that comes from how the measured ones are defined. Changes within a host were good to 28%, and those over 0.1 eV had the right sign in 96% of pairs. Ten phonon energies were 37% too low, largely as they leave out the ions beyond the cell.", "light": "Missed. All 16 energies were too low, by 0.45 eV on average (17%; DD-r²SCAN's missed by 12% and HISS's by 11%) and by up to 1.3 in ZnO, though changes over 0.2 eV within a host all had the right sign. Ten widths in GaN were within 11% on average, but their order was unreliable.", "cross_sections": "Missed badly. 30 of 44 got a value. The 16 that release under three times their relaxation energy were off by a median factor of 10, and by up to 10⁵. The other 14 were off by a median factor of about 6,000, and by up to 10¹⁰ or more, nearly all too low, as were all 7 at attractive centres.", "barriers": "Missed. The cross-sections' own had a value for only 11, which missed by 0.02 eV on average, or as much as their size. Of the 16 classical barriers on the curves, 8 were under 0.1 eV, and the rest were 0.12 to 2.3 eV. So a high barrier or a small cross-section here doesn't show that the real capture is slow."}, "known_error": "A random sample, of 69 levels of 25 defects, was repeated in HSE06 in a cell about twice as large, at one k-point. In gaps over 2 eV the levels moved by 0.3% of the gap on average, the relaxation energies by 1.5% of their mean and the barriers by 5% of theirs. In narrower gaps those were 1.3%, 7% and 27%, the last mostly in a few cases. Cross-sections typically moved under twofold, but at worst by over 10⁵ (in Ge). By the later, fuller set of those repeats, about one in nine distances between the minima, and one in seven Huang–Rhys factors, moved by 10% or more. Searching 26 crossings in all coordinates changed their barriers by about 20% of their mean, and lowered 5 by over 0.1 eV. In a small cell, VASP's HSE06 repeated 172 sums of the two relaxation energies to 0.3% of their mean in the wider gaps, and to 0.5% in the narrower. In one more it ended in another electronic state, and was 55% higher. A barrier that rests on an extended curve is rough. Searching 61 defects again, with three times the random moves, found a lower state at 7 of their 183 stable charges (4%).", "definitions": "Q is the mass-weighted distance along the straight line from the higher charge's minimum (x = 0) to the lower's (x = 1). A charge's relaxation energy is its energy at the other's structure above its own minimum. Its phonon energy is from the cell's curvature along Q about that minimum, and its Huang–Rhys factor counts the phonons in its relaxation. A barrier on the curves is the least classical energy at which the two states meet, with the carrier at its band's edge. Tunnelling or a crossing off the line can make a real activation energy far lower, and a repulsive centre's field adds to it. Marcus's is (released − λ)²/4λ, for the mean relaxation energy λ, where the two are within twofold. A capture is inverted if it releases more than the final charge's relaxation energy. Light's energies are vertical ones, between the level and that band's edge. They're given where they lie in the gap and both charges keep the carrier on the defect, and don't show that it glows. A width is at half height, for a Gaussian. It takes one vibration along the line for all those in the cell, and so is narrower than they would give wherever soft and stiff ones both take part. A cross-section is for direct capture by many phonons alone, into one final structure, and is the coefficient over √(3kT/m), with the density-of-states mass. It leaves out capture through excited or hydrogen-like states, other vibrations, Auger capture and light, so a real one can be far larger. The carrier is taken to be in its band, though many oxides trap holes by themselves. A host's atom between the sites, with an empty site beside it, has sometimes just swung aside by about 1 Å, with its bonds whole. A small v is a vacancy.", "notes_with_values_in_HSE06_unless_they_name_another_method": ["In this host HSE06 traps a hole with no defect, about 0.18 eV from its band's edge. So a defect binds one only by as much as its level is deeper than that."], "band_gap_eV": {"HSE06": 5.29, "DD-r²SCAN": 6.01, "HISS": 6.14, "r²SCAN": 4.15}, "level_above_valence_band_eV": {"HSE06": 5.01, "DD-r²SCAN": 5.4, "HISS": 5.74, "r²SCAN": 4.14}, "distance_between_the_minima_u½Å": {"HSE06": 1.58, "DD-r²SCAN": 1.64, "HISS": 1.65, "r²SCAN": 1.42}, "longest_move_of_an_atom_Å": {"HSE06": 0.1, "DD-r²SCAN": 0.11, "HISS": 0.11, "r²SCAN": 0.09}, "part_of_each_relaxation_energy_from_ions_beyond_the_cell_eV": 0.27, "states": [{"charge": 0, "net_spin_μB": 0, "structure_in_HSE06": "A 4-fold site of O is empty.", "relaxation_energy_eV": {"HSE06": 0.7, "DD-r²SCAN": 0.75, "HISS": 0.78, "r²SCAN": 0.6}, "phonon_energy_meV": {"HSE06": 38, "DD-r²SCAN": 38, "HISS": 39, "r²SCAN": 37}, "Huang_Rhys_factor": {"HSE06": 15.0, "DD-r²SCAN": 16.0, "HISS": 16.0, "r²SCAN": 12.0}}, {"charge": -1, "net_spin_μB": 1, "structure_in_HSE06": "A 4-fold site of O is empty.", "relaxation_is_a_rough_one_from_an_extended_curve_in": "HSE06, DD-r²SCAN, HISS and r²SCAN", "relaxation_energy_eV": {"HSE06": 0.6, "DD-r²SCAN": 0.66, "HISS": 0.69, "r²SCAN": 0.55}, "phonon_energy_meV": {"HSE06": 36, "DD-r²SCAN": 37, "HISS": 38, "r²SCAN": 31}, "Huang_Rhys_factor": {"HSE06": 12.0, "DD-r²SCAN": 14.0, "HISS": 14.0, "r²SCAN": 12.0}}], "electron_capture": {"reaction": "v_O(0) + e⁻ → v_O(-1)", "centre": "neutral", "energy_released_eV": {"HSE06": 0.28, "DD-r²SCAN": 0.61, "HISS": 0.4, "r²SCAN": 0.01}, "barrier_rests_on_an_extended_curve_in": "HSE06, DD-r²SCAN, HISS and r²SCAN", "barrier_on_the_curves_eV": {"HSE06": 0.05, "DD-r²SCAN": 0.0, "HISS": 0.03}, "Marcus's_barrier_eV": {"HSE06": 0.05, "DD-r²SCAN": 0.0, "HISS": 0.04, "r²SCAN": 0.14}, "absorbed_light_that_frees_the_carrier_eV": {"HSE06": 0.99, "DD-r²SCAN": 1.36, "HISS": 1.18, "r²SCAN": 0.62}, "doubts_on_the_cross_section": "A value over 1.4e-14 cm² passes what s-wave scattering allows at 300 K, so it only shows that the capture is very fast.", "direct_multiphonon_cross_section_at_300_K_cm²": {"HSE06": 6.5e-15, "DD-r²SCAN": 3.2e-14, "HISS": 1e-14, "r²SCAN": 1.3e-16}, "its_range_among_the_hybrids_in_decades": 0.7, "in_HSE06": {"coupling_eV_per_u½Å": 0.052, "coupling_taken_at": "v_O(-1)", "Sommerfeld_factor_at_300_K": 1.0, "coefficient_at_300_K_cm³_per_s": 4.3e-08, "cross_section_cm²": {"150 K": 8.1e-15, "450 K": 5.9e-15}, "its_activation_energy_near_300_K_eV": -0.01}}, "hole_capture": {"reaction": "v_O(-1) + h⁺ → v_O(0)", "centre": "attractive", "energy_released_eV": {"HSE06": 5.01, "DD-r²SCAN": 5.4, "HISS": 5.74, "r²SCAN": 4.14}, "barrier_on_the_curves_eV": {"HSE06": "over 2.5", "DD-r²SCAN": "over 2.5", "HISS": "over 2.5", "r²SCAN": "over 2.5"}, "Marcus's_barrier_eV": {"HSE06": "over 2.5", "DD-r²SCAN": "over 2.5", "HISS": "over 2.5", "r²SCAN": "over 2.5"}, "emitted_light_eV": {"HSE06": 4.3, "DD-r²SCAN": 4.65, "HISS": 4.95, "r²SCAN": 3.53}, "its_width_at_0_K_eV": {"HSE06": 0.48, "DD-r²SCAN": 0.49, "HISS": 0.5, "r²SCAN": 0.46}, "doubts_on_the_cross_section": "In HSE06 the capture releases over three times its relaxation energy, where one vibration gives far too little, and other routes usually take over. An attractive centre often captures much faster through its hydrogen-like states.", "direct_multiphonon_cross_section_at_300_K_cm²": {"HSE06": "under 1e-24", "DD-r²SCAN": "under 1e-24", "HISS": "under 1e-24", "r²SCAN": "under 1e-24"}, "in_HSE06": {"coupling_eV_per_u½Å": 0.0087, "coupling_taken_at": "v_O(-1)", "Sommerfeld_factor_at_300_K": 13.0}}, "agreement_between_methods": {"the_level_lies": {"in the gap's upper half": "HSE06, DD-r²SCAN, HISS and r²SCAN"}, "the_lower_barrier_on_the_curves_is": {"the electron's": "HSE06, DD-r²SCAN, HISS and r²SCAN"}, "the_electron's_capture_is": {"not inverted": "HSE06, DD-r²SCAN, HISS and r²SCAN"}, "the_hole's_capture_is": {"inverted": "HSE06, DD-r²SCAN, HISS and r²SCAN"}, "range_of_λ_among_the_hybrids_as_percent_of_its_mean": 12}, "atoms_in_HSE06": {"orbital_that_takes_the_carrier": "By Löwdin's projections at x = 0.5 and one k-point, which can make like atoms differ, it has 29% on Zr2 (mostly d), 21% on Zr1 (mostly d), 11% on Zr3 (mostly d) and 8% on Zr4 (mostly d), and 7% on the half of the atoms that is furthest from the defect.", "bonds_and_near_distances_that_change_most_Å_from_0_to_-1": ["Zr2–Zr1 3.460 → 3.314", "Zr2–Zr3 3.423 → 3.314", "Zr3–Zr1 3.577 → 3.472", "Zr2–O9 2.097 → 2.170", "Zr2–O8 2.171 → 2.241", "Zr2–O6 2.050 → 2.104", "O10–Zr1 2.152 → 2.205", "O1–Zr5 2.351 → 2.300", "Zr1–O7 2.062 → 2.107"], "shortest_distances_between_a_vacancy's_neighbours_Å": ["Zr–Zr 3.42 → 3.31 (3.44 in the perfect crystal)", "Zr–Zr 3.46 → 3.31 (3.47 in the perfect crystal)", "Zr–Zr 3.52 → 3.43 (3.49 in the perfect crystal)", "Zr–Zr 3.50 → 3.47 (3.47 in the perfect crystal)", "Zr–Zr 3.58 → 3.47 (3.57 in the perfect crystal)", "Zr–Zr 4.09 → 4.02 (4.05 in the perfect crystal)"], "columns": "atom | place at x = 0, in Å from the defect's middle | move to x = 1, in Å | moments at x = 0 and 1, in μB | Bader charges likewise", "nearest_atoms": ["Zr1 | 0.66 -1.50 1.42 | -0.05 0.04 -0.04 | 0.00 0.20 | 2.48 2.35", "Zr2 | -1.57 1.11 1.00 | 0.06 -0.06 -0.06 | 0.00 0.31 | 2.08 1.88", "Zr3 | -1.16 -1.05 -1.63 | 0.01 -0.01 0.04 | 0.00 0.10 | 2.51 2.42", "Zr4 | 1.11 1.58 -1.23 | -0.02 -0.02 0.01 | 0.00 0.08 | 2.59 2.50", "O1 | -0.43 -2.47 -0.23 | 0.00 -0.07 -0.02 | 0.00 0.03 | -1.42 -1.42", "O2 | -2.32 0.45 -0.90 | 0.01 0.03 -0.04 | 0.00 0.01 | -1.36 -1.36", "O3 | 0.41 0.07 -2.56 | 0.00 -0.01 0.00 | 0.00 0.00 | -1.41 -1.41", "O4 | -0.43 0.08 2.59 | 0.01 0.00 0.02 | 0.00 0.02 | -1.41 -1.41", "O5 | -0.46 2.66 -0.24 | 0.00 0.04 -0.01 | 0.00 0.01 | -1.41 -1.41", "O6 | -2.78 -0.37 1.73 | -0.04 0.01 0.04 | 0.00 0.02 | -1.34 -1.34", "O7 | 1.87 -2.99 0.68 | 0.00 0.01 -0.01 | 0.00 0.00 | -1.34 -1.34", "O8 | -0.89 2.62 2.40 | 0.01 0.00 0.01 | 0.00 0.01 | -1.39 -1.39", "O9 | -3.30 2.26 0.66 | -0.01 -0.01 0.00 | 0.00 0.01 | -1.34 -1.33", "O10 | 1.42 -2.16 3.32 | -0.01 0.01 -0.01 | 0.00 0.00 | -1.34 -1.34", "Zr5 | -1.59 -4.11 0.99 | 0.01 0.01 0.00 | 0.00 0.01 | 2.73 2.73"]}, "curves_in_HSE06": {"columns": "x | Q in u½Å | the cell's energy in eV above its own minimum, of v_O(0) | of v_O(-1). Brackets mark a point that the curve leaves out, as one charge's electrons are changing their state there or before it, and a dash one that wasn't obtained.", "points": ["-2.55 | -4.02 | 2.576 | –", "-1.85 | -2.91 | 1.390 | –", "-1.20 | -1.89 | 0.594 | –", "-0.57 | -0.90 | 0.137 | (0.465)", "0.00 | 0.00 | 0.000 | (0.295)", "0.25 | 0.39 | 0.027 | 0.189", "0.50 | 0.79 | 0.108 | 0.089", "0.75 | 1.18 | 0.244 | 0.023", "1.00 | 1.58 | 0.435 | 0.000", "1.62 | 2.56 | 1.156 | 0.153", "2.22 | 3.51 | 2.190 | 0.611", "2.83 | 4.47 | 3.587 | 1.407", "3.47 | 5.47 | 5.413 | 2.605"]}, "host_crystal": {"primitive_cell_Å": ["5.1534 0.0000 -0.0098", "0.0000 5.2249 0.0000", "-0.8617 0.0000 5.2606"], "supercell_matrix": [[-1, -2, -1], [1, -2, 1], [-2, 1, 1]], "nearest_image_Å": 12.5, "means_over_directions_in_r²SCAN": {"optical_permittivity": 4.86, "static_permittivity": 20.1, "mean_longitudinal_optical_phonon_meV": 87}, "masses_of_one_band_and_valley_in_HSE06": {"electron": {"density_of_states": 3.1, "harmonic_mean": 1.4}, "hole": {"density_of_states": 3.3, "harmonic_mean": 2.6}}}, "run_times": ["HSE06 relaxation and search for lower electronic states in our DFT code, 3 runs (143 atoms): 25 to 33 s each on one H200.", "HSE06 in our DFT code: both charges' relaxations, the points of both curves, and the searches for lower electronic states (143 atoms): 147 s on one H200.", "HSE06 relaxation of the perfect supercell, and band edges in the primitive cell, in our DFT code (144 atoms): 16 s on one H200.", "HSE06 electron–phonon couplings with the band edges in our DFT code (143 atoms): 86 s on one H200.", "DD-r²SCAN in our DFT code: both charges' relaxations, the points of both curves, and the searches for lower electronic states (143 atoms): 215 s on one H200.", "DD-r²SCAN relaxation of the perfect supercell, and band edges in the primitive cell, in our DFT code (144 atoms): 24 s on one H200.", "HISS in our DFT code: both charges' relaxations, the points of both curves, and the searches for lower electronic states (143 atoms): 248 s on one H200.", "HISS relaxation of the perfect supercell, and band edges in the primitive cell, in our DFT code (144 atoms): 33 s on one H200.", "r²SCAN in our DFT code: both charges' relaxations, the points of both curves, and the searches for lower electronic states (143 atoms): 842 s on 32 vCPUs (AMD EPYC).", "r²SCAN relaxation of the perfect supercell, and band edges in the primitive cell, in our DFT code (144 atoms): 12 s on 32 vCPUs (AMD EPYC)."]}